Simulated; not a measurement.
{"formula": "RhIrAl2", "space_group": "P4/mmm", "property": "electric field gradients and quadrupole couplings", "method": {"name": "r²SCAN", "program": "dft", "known_error": "These runs use's own PAW data, which differ from the ground state's."}, "notes": ["The gradients are for atoms at rest. Vzz is the tensor's principal value of largest size. A coupling is the size of eQVzz/h, for the isotope's tabulated quadrupole moment Q (Stone, IAEA, INDC(NDS)-0833, 2021).", "Spin–orbit coupling is left out, which can move the gradients at and beside Ir. In our tests it moved some heavy elements' by next to nothing, and Bi's in Bi₂Se₃ by over half."], "caution": "Some of these results are doubtful; see the notes after them.", "structure": {"cell": {"a": 4.227, "c": 2.98}, "sites": [["Rh", "1a", 0, 0, 0], ["Ir", "1c", 0.5, 0.5, 0], ["Al", "2e", 0, 0.5, 0.5]], "relaxed_in": "r²SCAN", "starting_structure": "a calculated one from the Open Quantum Materials Database"}, "values": {"sites": {"Rh": {"Vzz_1e21_V_per_m2": -1.71, "asymmetry": 0.0}, "Ir": {"Vzz_1e21_V_per_m2": 2.9, "asymmetry": 0.0, "Vzz_axis": "along c", "isotope": "191Ir", "quadrupole_coupling_size_MHz": 57.3, "highest_NQR_line_MHz": 28.6}, "Al": {"Vzz_1e21_V_per_m2": 0.39, "asymmetry": 0.87, "isotope": "27Al", "quadrupole_coupling_size_MHz": 1.37, "highest_NQR_line_MHz": 0.37}}}, "ground_state": {"method": "r²SCAN", "program": "dft", "energy_above_hull_meV_per_atom": 0, "magnetic_order": "none"}, "notes_on_the_results": {"notes": ["By Löwdin's projections in the DFT code, Ir's d orbitals hold 8.21 electrons, and dxy + dx²−y² − (dxz + dyz)/2 − dz² is +0.06, with z along the axis of Vzz. These counts move charge from anions to cations, so they compare only between sites with like neighbours, and to about 0.03 electron. A positive imbalance makes Vzz more positive, but uneven p orbitals, which aren't counted, often outweigh it.", "The gradient at Ir is less sure than the known error says.", "At Rh and Al, a coarser mesh of k-points may change the gradient by up to a quarter, or by 0.04 × 10²¹ V/m² where it is small.", "Where the asymmetry is near 1, Vzz's sign and axis say little."]}, "run_times": {"this_property": ["r²SCAN single point with electric field gradients (4 atoms, 18,772 k-points): 49 s on 4 vCPUs (Intel Xeon).", "r²SCAN single point with electric field gradients on a coarser k-mesh as a check (4 atoms, 7,200 k-points): 20 s on 4 vCPUs (Intel Xeon).", "r²SCAN single point (4 atoms, 3,872 k-points): 10 s on 4 vCPUs (AMD EPYC).", "Together these used 5.3 vCPU-minutes."]}}